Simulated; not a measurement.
{"formula": "YBO3", "space_group": "Cmcm", "property": "large polarons", "method": {"name": "r²SCAN, by Fröhlich's model and Feynman's solution of it, from the band masses, the Born charges and the vibrations at Γ", "program": "dft", "known_error": "In our tests on six simple semiconductors and halides, the electrons' coupling lay within 20% of the value that follows from measurements in five (listed by Devreese, arXiv:cond-mat/0004497) and was half of it in CuCl (whose measured phonon we took from memory), and holes, edges of d or f bands and compounds of Pb, Bi or Po weren't tested."}, "notes": ["Masses are in electron masses, at the polar phonons' energy from each band edge, and α is the Fröhlich coupling. The model leaves out short-range forces, which can trap a carrier whatever its α.", "Here k is in the reciprocal vectors of the cell that is given.", "The remaining notes are on the crystal's structure and ground state.", "The gap in r²SCAN is typically 20 to 30% too narrow, by our tests."], "structure": {"cell": {"a": 11.34, "b": 6.538, "c": 8.821}, "sites": [["Y", "4a", 0, 0, 0], ["Y", "8e", 0.3296, 0, 0], ["B", "4c", 0, 0.4241, 0.25], ["B", "8g", 0.1204, 0.7862, 0.25], ["O", "4c", 0, 0.8818, 0.25], ["O", "8f", 0, 0.3156, 0.1066], ["O", "8g", 0.1085, 0.5568, 0.25], ["O", "16h", 0.1751, 0.1587, 0.6084]], "relaxed_in": "r²SCAN", "starting_structure": "a calculated one from the Materials Project"}, "values": {"electron_frohlich_coupling": null, "electron_polaron_binding_meV": null, "electron_polaron_mass_m_e": null, "hole_frohlich_coupling": 5.89, "hole_polaron_binding_meV": null, "hole_polaron_mass_m_e": null, "mean_longitudinal_polar_phonon_meV": 76}, "ground_state": {"method": "r²SCAN", "program": "dft", "energy_above_hull_meV_per_atom": 0, "magnetic_order": "none"}, "notes_on_the_results": {"notes": ["ε∞ is 3.34 and ε₀ is 11.5, and 1/ε∞ − 1/ε₀, as a mean over directions, is 0.211. The longitudinal polar modes that screen most lie between 40 and 143 meV. One mean stands for them only roughly.", "Electrons, at the zone-boundary point k = (0.5, 0.5, 0): the conductivity mass is 2.1, and α uses ⟨√m⟩² = 2.6. Summed over the polar modes, α is 4.81, and with a mean phonon of 75 meV the length √(ħ/2mω) is 4.4 Å. The polaron is bound by 386 meV, and its mass is 15. With the band's anisotropy, the coupling adds to the polaron's mass, to first order, as α = 6.64 would in a round band. By direction and band, the masses run from about 1.2 to 45 or more, so one mass stands for them only roughly. The polaron's mass is unsure, since at so strong a coupling it rises steeply with any error in α, and the carrier may trap itself. None of these numbers for the electrons counts as a value, since in some directions their band turns back short of the energy at which its mass is fitted, so that the fitted masses jump from one direction to the next.", "Holes, at Γ: the conductivity mass is 2.8, and α uses ⟨√m⟩² = 3.8. Summed over the polar modes, α is 5.89, and with a mean phonon of 74 meV the length √(ħ/2mω) is 3.7 Å. The polaron is bound by 486 meV, and its mass is 44. With the band's anisotropy, the coupling adds to the polaron's mass, to first order, as α = 9.15 would in a round band. By direction and band, the masses run from about 0.97 to 22 or more, so one mass stands for them only roughly. The polaron's binding and mass count as no value, since so strongly coupled a carrier may well trap itself and hop, which a large polaron's model doesn't describe. Many carriers would lie further from the edge than the band was followed, so the conductivity mass and the polaron's mass are rough. At the zone-boundary point k = (0.5, 0.5, 0) the valence bands are within 0.04 eV of this edge, which a parabola with that conductivity mass wouldn't be, so the holes' values are rough.", "Each band within 0.12 eV of an edge is calculated out to 0.4 Å⁻¹ from it, and interpolated smoothly between the calculated directions. The conductivity mass is from the carriers' mean squared speed in those bands, by Boltzmann's weights. Their kT is set to two fifths of the phonons' energy, so that a parabolic band's current would be carried at that energy.", "For the coupling and the range of masses, a band is taken as a parabola in each direction, which understates α and the polaron's mass where it flattens further out. Where it doesn't reach the phonons' energy, the parabola is fitted where it comes nearest to that, and is rough. In the coupling, a split-off band counts by its Boltzmann factor at 300 K, or is left out if it's over 0.04 eV away and flat in some direction. A polaron's mass is the conductivity mass times the factor that Feynman's whole solution gives for the ellipsoid that best fits its band."]}, "run_times": {"this_property": ["r²SCAN DFPT Γ-point phonons, permittivity and Born charges with their ground state (30 atoms, 36 k-points, 36-point k-mesh for the density and further k-points of its own for the field's response): 2.8 min on 4 vCPUs (AMD EPYC 9R45).", "r²SCAN single point with band energies, 2 runs (30 atoms, 36 k-points): 10 s (bands at 56 k-points) and 12 s (bands at 91 k-points) on 16 vCPUs (AMD EPYC).", "Together these used 17 vCPU-minutes."]}}